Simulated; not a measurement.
{"formula": "C8H9NO6", "space_group": "Pc", "property": "spin–orbit splittings at the band edges", "method": {"name": "r²SCAN with spin–orbit coupling", "program": "dft", "known_error": "In our tests on 11 semiconductors with no atom heavier than tellurium, r²SCAN's split-off energies were typically 5% under the measured ones (in Carrier and Wei, arXiv:cond-mat/0403409), while its gaps are usually too narrow, and its spin splittings have had only one test against measurement (Sakano et al., arXiv:1205.3005)."}, "notes": ["The bands, and so the gap, were made self-consistent with spin–orbit coupling, with no atom moved.", "Coordinates of k are in the reciprocal axes of the conventional cell.", "The remaining notes are on the crystal's structure and ground state.", "In a crystal of molecules, the gap in r²SCAN+rVV10 was typically 35 to 45% narrower than by G₀W₀ in our tests."], "structure": {"cell": {"a": 3.882, "b": 13.105, "c": 8.56, "beta": 102.37}, "sites": [["C", "2a", 0, 0.0522, 0], ["C", "2a", 0.0181, 0.2571, 0.3538], ["C", "2a", 0.0534, 0.1239, 0.867], ["C", "2a", 0.1256, 0.4344, 0.4269], ["C", "2a", 0.1604, 0.2325, 0.9269], ["C", "2a", 0.263, 0.2306, 0.4877], ["C", "2a", 0.3661, 0.4023, 0.5594], ["C", "2a", 0.9469, 0.361, 0.3192], ["H", "2a", 0.0767, 0.4847, 0.9059], ["H", "2a", 0.2881, 0.0935, 0.8298], ["H", "2a", 0.331, 0.1523, 0.5183], ["H", "2a", 0.3479, 0.1296, 0.1333], ["H", "2a", 0.514, 0.4548, 0.6456], ["H", "2a", 0.6261, 0.2814, 0.6851], ["H", "2a", 0.5928, 0.3313, 0.1269], ["H", "2a", 0.7908, 0.0778, 0.6563], ["H", "2a", 0.8858, 0.1979, 0.2759], ["O", "2a", 0.0146, 0.307, 0.8537], ["O", "2a", 0.2098, 0.065, 0.1416], ["O", "2a", 0.4132, 0.2341, 0.0517], ["O", "2a", 0.7197, 0.3915, 0.1907], ["O", "2a", 0.7608, 0.126, 0.7406], ["O", "2a", 0.7824, 0.0165, 0.4769], ["N", "2a", 0.4332, 0.3024, 0.587]], "relaxed_in": "r²SCAN+rVV10", "starting_structure": "a measured one from the Crystallography Open Database"}, "values": {"r²SCAN_gap_without_the_coupling_eV": 3.96, "r²SCAN_gap_with_the_coupling_eV": 3.96, "valence_top_at": "zone-boundary point k = (0.5, 0, 0)", "conduction_bottom_at": "Γ", "valence_spin_splitting_meV": 0, "valence_spin_splitting_coefficient_α_eV_Å": "under 0.05", "conduction_spin_splitting_meV": 0, "conduction_spin_splitting_coefficient_α_eV_Å": "under 0.05"}, "ground_state": {"method": "r²SCAN+rVV10", "program": "dft", "energy_above_hull_meV_per_atom": 175, "magnetic_order": "none"}, "notes_on_the_results": {"notes": ["Without the coupling, neither edge is a threefold level that lies clear of the other bands, so no split-off energy is given.", "Spins at the valence edge: the band's two branches lie within 1 meV of each other. Near the zone-boundary point k = (0.5, 0, 0) they have no splitting that is linear in k, or one with a coefficient under 0.05 eV Å.", "Spins at the conduction edge: the band's two branches lie within 1 meV of each other. Near Γ they have no splitting that is linear in k, or one with a coefficient under 0.05 eV Å.", "The remaining notes are on the crystal's structure and ground state.", "Its volume ends 6% smaller than in the measured structure from which it began. The calculation leaves out thermal and zero-point expansion."]}, "run_times": {"this_property": ["r²SCAN single point (48 atoms, 24 k-points): 38 s on 4 vCPUs (Intel Xeon).", "r²SCAN single point (48 atoms, 96 k-points): 23 s on 16 vCPUs (Intel Xeon).", "r²SCAN single point with band energies, 3 runs (48 atoms, 24 k-points): from 15 s (bands at 20 k-points) to 33 s (bands at 63 k-points) on 16 vCPUs (Intel Xeon), summing to 70 s.", "r²SCAN+SOC single point with band energies (48 atoms, 24 k-points, with a search for the band edges over many further k-points): 2.2 min on 16 vCPUs (Intel Xeon).", "Together these used 62 vCPU-minutes."]}}